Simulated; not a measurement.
{"formula": "Na2HgIn3", "space_group": "Pmm2", "property": "optical response and colour of a metal", "method": {"name": "r²SCAN", "program": "dft", "known_error": "In our tests on 21 metals, its reflectance near 633 nm missed the measured one by 4 percentage points in the median, but by 19 to 28 in copper, TiN and AuAl₂, and in an earlier test by 38 in VN."}, "notes": ["The spectrum is that of independent particles, without local fields or spin–orbit coupling. The free electrons' damping isn't calculated, but taken as 0.1 eV. The transitions between bands are smeared by 0.1 eV, and their lifetimes, which would smooth peaks and dips, are left out.", "The lowest plasmon is taken as the first energy at which ε₁ rises through zero with an ε₂ under 2, or under 5 if that zero is sharp. The strongest peak of energy loss can lie far higher."], "values": {"unscreened_plasma_energy_of_free_electrons_eV": 5.46, "least_unscreened_plasma_energy_over_polarisations_eV": 3.61, "polarisation_of_plasmon_and_onset": "along a", "lowest_plasmon_eV": 4.22, "interband_onset_eV": null, "width_of_clear_window_above_plasmon_eV": 0.0, "reflectance_percent": {"450 nm": 63, "550 nm": 80, "633 nm": 81, "650 nm": 82}, "permittivity_at_633_nm": {"ε1": -20, "ε2": 30}, "dip_in_reflectance": {"wavelength_nm": 420, "reflectance_percent": 60}, "interband_ε2": {"0.5 eV": 28, "0.75 eV": 19, "1 eV": 20, "1.25 eV": 20, "1.5 eV": 26, "2 eV": 27, "3 eV": 8.0, "5 eV": 2.6}, "plasmonic_quality_−ε1/ε2_at_633_nm": 0.66, "colour_CIELAB": {"L*": 91, "a*": -2, "b*": 12, "C*": 12}, "sunlight_absorbed_by_an_opaque_piece_percent": 27, "daylight_through_a_10_nm_film_percent": 33, "width_of_hyperbolic_range_eV": 0.0, "absorption_of_a_small_sphere_in_water_um2_per_um3": {"400 to 700 nm": 21, "700 to 1350 nm": 2.0}, "mean_interband_ε2_from_800_to_2500_nm": 21}, "structure": {"cell": {"a": 3.484, "b": 5.019, "c": 8.725}, "sites": [["Na", "1a", 0, 0, 0], ["Na", "1b", 0, 0.5, 0.4852], ["Hg", "1c", 0.5, 0, 0.3248], ["In", "1c", 0.5, 0, 0.655], ["In", "1d", 0.5, 0.5, 0.1619], ["In", "1d", 0.5, 0.5, 0.8257]], "relaxed_in": "r²SCAN", "starting_structure": "a calculated one from the Alexandria database"}, "ground_state": {"method": "r²SCAN", "program": "dft", "energy_above_hull_meV_per_atom": 11, "magnetic_order": "none"}, "notes_on_the_results": {"notes": ["A reflectance is a flat surface's at normal incidence, and the colour is that of its mirror reflection in daylight. They and ε are means over polarisations. The film is free-standing, and the sunlight is AM1.5G. The sphere is far smaller than the wavelength, and a value for a range is a mean over photon energy. The dip is the lowest clear local minimum from 390 to 750 nm, and its place is only rough.", "The crystal is so anisotropic that the film is calculated from the whole tensor of ε, and not from its mean. The film's value is the daylight that passes through flat grains which are much wider than the wavelength, averaged over all their orientations, for unpolarised light that falls face on. A single crystal 10 nm thick would pass 11 to 41%, depending on its orientation. A film whose grains are far smaller than its thickness would pass 21%, by Bruggeman's effective medium. We haven't tested either model of the grains against a measured film, and grains of a size between them can give a value outside both.", "The free electrons' plasma energy is 5.46 eV (7.7 along a, 4.1 along b and 3.6 along c). The plasmon is given for light polarised along a, where the crystal conducts best. That polarisation's ε₁ first rises through zero at 2.92 eV, but with an ε₂ of 4.1 that is too damped to count as a plasmon. With such a loss a zero counts only if its width is under a fifth of its energy, and this one's width is 0.86 eV. The lowest zero that is sharp, or has little loss, is the plasmon at 4.22 eV. By axis, the lowest plasmons are: 4.22 eV (a zero at 2.92 eV is too damped) along a, none under 8 eV (a zero at 0.67 eV is too damped) along b and none under 8 eV (a zero at 0.73 eV is too damped) along c.", "Up to 8 eV, the mean ε₂ of the transitions between bands has a local peak of 49 at 1.8 eV. For light polarised along a, the ε₂ of the transitions between bands is already over 1 at 0.3 eV, the lowest energy that is looked at, so no onset is given. But it falls under 1 higher up. Counting only energies below 5 eV, it stays there longest from 1.20 eV, and that stretch ends at 2.36 eV. It is over 1 at the plasmon, so no clear window, in which it would stay under 1, opens there.", "At 633 nm, by axis, ε is −12 + 1.4i along a, −24 + 47i along b and −24 + 41i along c. Depending on the polarisation, it reflects 94% along a, 75% along b and 75% along c, a contrast of 19 points.", "Between 0.5 and 5 eV, a small sphere of it in water absorbs with its most prominent peak at 2.44 eV, where its cross-section for each volume is 49 μm² per μm³ and ε is −4.0 + 1.9i for the polarisation that absorbs most. By 5 eV that cross-section has risen further, to 199. The sphere's plasmon needs ε₁ near −3.5 and a small ε₂.", "From 0.67 eV to 1.79 eV, ε₁ is negative for one polarisation and positive for another, and that is the widest of several such stretches. But to count as hyperbolic it has to be larger in size than ε₂ in both, and no such range is 0.05 eV wide. Within that stretch it comes nearest at 1.56 eV, where ε is −23 + 2.3i along a, 29 + 37i along b and 30 + 53i along c."]}, "run_times": {"this_property": ["r²SCAN single point with independent-particle optics (6 atoms, 392 k-points, 196-point k-mesh for the optics, 84 bands, k·p interpolation between the k-points): 99 s on 4 vCPUs (Intel Xeon)."]}}